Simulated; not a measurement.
{"material": "amorphous Si₄₅Ta₃₃Al₂₂ oxide", "family": "silicate, aluminate and oxynitride glasses", "design": {"Al": 22, "Mg": 0, "Sr": 0, "La": 0, "Y": 0, "Sc": 0, "Ta": 33, "Ti": 0, "nitrogen": 0}, "nominal_atomic_percent": {"Si": 14.73, "Ta": 10.8, "Al": 7.2, "O": 67.27}, "method": "A learned potential (a NEP fitted to r²SCAN) cooled 16 melts of about 400 atoms from 3617 K at 7 K/ps in LAMMPS. Anions were kept from pairing in the melts, and any percentage of N in the name is of the anions. The densities and neighbours are the potential's, at 300 K, over the 16 that stayed amorphous. The mean coordination counts the anions around a cation, which lie within 2.4 Å of Al, 2.1 Å of Si and 2.6 Å of Ta. The neighbours are counted in the same way. The rest are means over small cells, which the potential quenched faster. r²SCAN in the DFT code relaxed the atoms without spin, in a cell whose volume the potential had set, and HSE06 was run on the result. A gap lies between a cell's highest filled and lowest empty levels at Γ, so tail and defect states count. The formation energy is from the elements' crystals and O₂ and N₂ molecules, with no correction. The quench is many orders of magnitude faster than any real melt's, and the glass has no hydrogen or pores, so a deposited film may be denser or lighter. This composition may crystallise or unmix when it is really melted.", "check_against_measurements": {"summary": "This method's density was compared with 56 measurements on bulk silicate, aluminate and oxynitride glasses, of which 23 were new after the potential's last refit. It was 4% low on average and 11% low at worst, in the only glass with Ta, and a change between two glasses was off by 3.7% (root mean square). Only one glass had Ti, and every one with nitrogen also had Mg, Sr, Sc, Y or La. The number density is the same quantity over the known mean mass, so it has the same errors. No deposited film was compared, and nor was any gap, formation energy or coordination number.", "properties": {"density": {"bar": "met", "least_change_taken_as_resolved": "8%"}, "number density": {"bar": "met", "least_change_taken_as_resolved": "8%"}}}, "density_g_per_cm3": {"mean": 3.914, "standard_error": 0.027}, "atoms_per_nm3": {"mean": 64.799, "standard_error": 0.423}, "mean_coordination": {"mean": 4.395, "standard_error": 0.014}, "formation_energy_ev_per_atom": {"mean": -2.95, "standard_error": 0.004}, "r2scan_gap_ev": {"mean": 3.652, "standard_error": 0.11}, "hse06_gap_ev": {"mean": 4.792, "standard_error": 0.11}, "each_glass_density_g_per_cm3": [3.944, 3.863, 3.867, 3.829, 3.949, 3.776, 4.074, 4.122, 4.009, 3.938, 3.827, 3.934, 4.038, 3.732, 3.848, 3.872], "neighbours": {"Al": {"O": {"number": 4.145, "distance_angstrom": 1.782}}, "Si": {"O": {"number": 4.0, "distance_angstrom": 1.626}}, "Ta": {"O": {"number": 5.101, "distance_angstrom": 1.957}}}, "small_cells": {"asked": 6, "relaxed": 6, "with_hse06": 6, "whose_relaxation_ended_early": 0, "with_crystalline_order": 0}, "run_times": ["a learned potential's quench at 7 K/ps in LAMMPS, 4 melts to a run, 4 runs (400 to 401 atoms): 4,113 to 4,264 s each on 4 vCPUs (AMD EPYC).", "a learned potential's quench of 6 small cells in LAMMPS (79 atoms): 195 s on 4 vCPUs (AMD EPYC).", "r²SCAN relaxation, 6 runs (77 to 80 atoms): 37 to 75 s each on 16 vCPUs (AMD EPYC).", "r²SCAN single point, 6 runs (77 to 80 atoms): 9 to 37 s each on 16 vCPUs (AMD EPYC, Intel Xeon).", "HSE06 single point, 6 runs (77 to 80 atoms): 13 to 60 s each on 16 vCPUs (AMD EPYC, Intel Xeon)."]}